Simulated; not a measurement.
{"formula": "Co5InGa4", "space_group": "P4/mmm", "property": "Bader charges", "method": {"name": "r²SCAN, with Bader's analysis of the density", "program": "our DFT code", "known_error": "In our tests on over 100 crystals, our DFT code's and VASP's mean charges of an element differed by 0.01 e in the median, and by about 0.3 e at most, in perchlorates, where our DFT code's match a calculation with all the electrons."}, "notes": ["A Bader charge is not an oxidation state: in a salt it's usually smaller, and in an alloy it also counts how the atoms share the space.", "Our own script averages the atoms' charges, and gives any maximum of the density on a bond between two like atoms of a non-metal or metalloid to those atoms.", "Electrons between the atoms, as in an electride, count as an atom's unless the density has a maximum there.", "The remaining notes are on the crystal's structure and ground state.", "r²SCAN puts the magnetic metals Cr, Fe and Co too low in energy beside many of their compounds, so one that has been made can seem unstable, most of all where that element is among its competing phases.", "r²SCAN can give a metal moments that are too large, or that the real one lacks, and can choose the wrong order."], "caution": "The crystal's structure or ground state is in some doubt; see the notes after the results.", "structure": {"cell": {"a": 2.904, "c": 14.683}, "sites": [["Co", "1a", 0, 0, 0], ["Co", "2g", 0, 0, 0.1897], ["Co", "2g", 0, 0, 0.3793], ["In", "1d", 0.5, 0.5, 0.5], ["Ga", "2h", 0.5, 0.5, 0.0958], ["Ga", "2h", 0.5, 0.5, 0.2877]], "relaxed_in": "r²SCAN", "starting_structure": "a calculated one from the Alexandria database"}, "values": {"mean_charges_e": {"Co": -0.31, "In": 0.32, "Ga": 0.31}, "mean_basin_volumes_Å3": {"Co": 12.3, "In": 15.8, "Ga": 11.6}}, "ground_state": {"method": "r²SCAN", "program": "our DFT code", "energy_above_hull_meV_per_atom": 50, "magnetic_order": "antiferromagnetic"}, "notes_on_the_results": {"notes": ["The remaining notes are on the crystal's structure and ground state.", "In its magnetic order, a distortion strains the crystal by up to 1.7%, which is averaged out in the structure that is given."]}, "run_times": {"this_property": ["Our DFT code, r²SCAN single point with Bader charges (20 atoms, 432 k-points, spin-polarised): 1.9 min on 16 vCPUs (AMD EPYC)."]}}